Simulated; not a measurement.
{"formula": "MnPuF6", "space_group": "Fm-3m", "property": "band gap", "method": {"name": "HSE06, without phonons or spin–orbit coupling", "program": "dft", "known_error": "We have no test on such magnets, and in our tests on four magnetic dioxides of actinides HSE06 missed the measured gap by 0.3 eV on average."}, "notes": ["Excitations within a partly filled d shell can absorb light far below this gap.", "Spin–orbit coupling, which is left out, splits a partly filled f shell, and may change this gap markedly.", "The remaining notes are on the crystal's structure and ground state.", "A partly filled 5f shell has several states in r²SCAN, and a calculation can end in one that is up to 0.1 eV per atom above the lowest, with another gap and another ranking of the magnetic orders.", "r²SCAN puts the filled 5f levels of plutonium too high and the empty ones too low, so the real gap may be much wider than r²SCAN's, as it was by 1.5 to 2 eV in our tests of three dioxides.", "r²SCAN+U can choose the wrong magnetic order, or give one to a crystal that really has none."], "caution": "The crystal's structure or ground state is in some doubt; see the notes after the results.", "structure": {"cell": {"a": 8.47}, "sites": [["Mn", "4a", 0, 0, 0], ["Pu", "4b", 0.5, 0.5, 0.5], ["F", "24e", 0.2446, 0, 0]], "relaxed_in": "r²SCAN+U (U = 1.7 eV on Mn)", "starting_structure": "a calculated one from the Alexandria database"}, "values": {"band_gap_eV": 2.68, "gap_type": "direct", "valence_top_at": "L", "conduction_bottom_at": "L", "least_direct_gap_eV": 2.68, "band_gap_with_spin_orbit_eV": null, "sizes_of_the_largest_moments_within_atomic_spheres_μB": {"Mn": 4.2, "Pu": 3.64}}, "ground_state": {"method": "r²SCAN+U", "program": "dft", "energy_above_hull_meV_per_atom": 58, "band_gap_eV": 1.03, "band_gap_with_spin_orbit_eV": 0.8, "magnetic_order": "ferromagnetic"}, "notes_on_the_results": {"notes": ["Both edges belong to the majority spin.", "HSE06 with spin–orbit coupling isn't set up here for magnets. The change that the coupling makes in r²SCAN+U would leave a gap of 2.45 eV, but what it does to this partly filled shell there needn't hold in HSE06.", "The remaining notes are on the crystal's structure and ground state.", "The ground state's moments on plutonium are the spins alone, without the orbital moments that spin–orbit coupling brings. The real moments on plutonium, and their order, may be quite different, or they may vanish."]}, "run_times": {"this_property": ["HSE06 single point with band energies, 2 runs (8 atoms, 4×4×4 k-mesh, bands at 1 k-point, spin-polarised): 21 to 31 s each on 16 vCPUs.", "PBEsol+U single point, 2 runs (8 atoms, 16 k-points, spin-polarised): 3 to 7 s each on 4 vCPUs (Intel Xeon).", "PBEsol+U search for the lowest filling of the orbitals (8 atoms, 16 k-points, spin-polarised, light settings): 13 s on 4 vCPUs (Intel Xeon).", "Together these used 15 vCPU-minutes."]}}